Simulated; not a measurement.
{"formula": "ErPS", "space_group": "Pnma", "property": "Bader charges", "method": {"name": "r²SCAN, with Bader's analysis of the density", "program": "our DFT code", "known_error": "In our tests on ten compounds of lanthanides with 4f in the core, our DFT code's charge on the lanthanide was 0.03 to 0.08 e higher than VASP's, and no other element's differed by more."}, "notes": ["A Bader charge is not an oxidation state: in a salt it's usually smaller, and in an alloy it also counts how the atoms share the space.", "Our own script averages the atoms' charges, and gives any maximum of the density on a bond between two like atoms of a non-metal or metalloid to those atoms.", "The remaining notes are on the crystal's structure and ground state.", "Er is calculated as trivalent, with its 4f electrons held in the core, so their moment and levels are left out. Its PAW file is pslibrary's, regenerated with an added f projector that was set by agreement with VASP."], "caution": "The crystal's structure or ground state is in some doubt; see the notes after the results.", "values": {"mean_charges_e": {"Er": 1.89, "P": -0.58, "S": -1.31}, "mean_basin_volumes_Å3": {"Er": 14.2, "P": 20.2, "S": 23.5}}, "structure": {"cell": {"a": 5.305, "b": 5.275, "c": 16.562}, "sites": [["Er", "4c", 0.0124, 0.25, 0.1464], ["Er", "4c", 0.4853, 0.25, 0.8618], ["P", "8d", 0.208, 0.5364, 0.9974], ["S", "4c", 0.009, 0.25, 0.3156], ["S", "4c", 0.4867, 0.25, 0.6889]], "relaxed_in": "r²SCAN", "starting_structure": "a calculated one from the Materials Project"}, "ground_state": {"method": "r²SCAN", "program": "our DFT code", "energy_above_hull_meV_per_atom": 0, "magnetic_order_without_4f_moments": "none"}, "notes_on_the_results": {"notes": ["The remaining notes are on the crystal's structure and ground state.", "Learned potentials relaxed some other structures of this formula and put them higher, and DFT didn't calculate them, so one may still be lower.", "In r²SCAN, a gap as narrow as this crystal's is often half the real one, or less."]}, "run_times": {"this_property": ["Our DFT code, r²SCAN single point with Bader charges (24 atoms, 100 k-points): 13 s on 16 vCPUs (AMD EPYC)."]}}